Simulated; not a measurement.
{"formula": "Li6CaCeO6", "space_group": "P-31c", "property": "relaxed structure and formation energy", "method": {"name": "r²SCAN", "program": "dft", "known_error": "On oxides and halides in our tests, it missed measured formation enthalpies by 0.07 eV per atom and volumes by 1% on average. Its competing phases and elements may have used any of our builds. Put on one zero, their energies agreed within 0.13 meV per atom in nine of ten, but about one magnetic run in fifty ended in another state."}, "notes": ["A learned potential took the relaxation's first steps, and DFT finished it. No distortion of lower symmetry was looked for, except any that an order of spins or orbitals brings, so the crystal may be unstable against one.", "The hull is built from a list of measured and predicted phases of these elements, in the same method. Most of those were relaxed by a learned potential and then loosely by DFT, which in a few left the potential's cell as it was.", "The formation energy is relative to bcc Li, fcc Ca, fcc Ce and O₂ molecules.", "Our list of phases has no other structure of this formula, so none was compared.", "The relaxed crystal is itself among the listed phases, one from the Materials Project.", "The gap in r²SCAN is typically 20 to 30% too narrow, by our tests."], "values": {"formation_energy_eV_per_atom": -2.487, "energy_above_hull_meV_per_atom": 44, "cohesive_energy_eV_per_atom": 4.81, "band_gap_eV": 2.79, "gap_is_direct": true, "least_direct_gap_eV": 2.79, "density_g_per_cm3": 3.4, "volume_Å3_per_atom": 11.07, "magnetic_order": "none", "dimensions_of_bonding": 3, "is_polar": false, "nearest_neighbours_Å": {"Li–O": 1.94, "Ce–O": 2.27, "Ca–O": 2.36}, "neighbours": {"Li": "4 O at 1.94 to 2.10 Å [LiO₄, with angles of 95, 103, 108 and 132°]", "Ca": "6 O at 2.36 Å [CaO₆ octahedron, angles 85 to 99°]", "Ce": "6 O at 2.27 Å [CeO₆ octahedron, angles 86 to 100°]", "O": "4 Li at 1.94 to 2.10 Å, 1 Ce at 2.27 Å and 1 Ca at 2.36 Å"}, "shortest_distances_of_other_pairs_Å": {"Li–Li": 2.39, "Li–Ca": 2.81, "Li–Ce": 2.95, "Ca–Ce": 3.35}, "lowest_mixture_of_other_formulas": [{"formula": "Li2O", "space_group": "Fm-3m", "share_of_atoms": 0.643, "formation_energy_eV_per_atom": -1.982, "structure_is_from": "the Materials Project"}, {"formula": "CeO2", "space_group": "Fm-3m", "share_of_atoms": 0.214, "formation_energy_eV_per_atom": -3.718, "structure_is_from": "the Materials Project"}, {"formula": "CaO", "space_group": "Fm-3m", "share_of_atoms": 0.143, "formation_energy_eV_per_atom": -3.219, "structure_is_from": "the Materials Project"}], "energy_above_that_mixture_meV_per_atom": 44}, "structure": {"cell": {"a": 5.798, "c": 10.649}, "sites": [["Li", "12i", 0.0594, 0.3684, 0.5638], ["Ca", "2a", 0, 0, 0.25], ["Ce", "2c", "1/3", "2/3", 0.25], ["O", "12i", 0.042, 0.3459, 0.3818]], "relaxed_in": "r²SCAN", "before_relaxation": {"source": "a calculated one from the Materials Project", "space_group": "P-31c", "cell": {"a": 5.867, "c": 10.743}, "sites": [["Li", "12i", 0.0587, 0.3686, 0.5648], ["Ca", "2a", 0, 0, 0.25], ["Ce", "2c", "1/3", "2/3", 0.25], ["O", "12i", 0.0439, 0.347, 0.3806]]}}, "notes_on_the_results": {"notes": ["Through its 4 O, Li shares edges with 3 Li, 1 Ca and 1 Ce, and corners with 6 Li (Li–O–Li 90 to 129°), 2 Ca and 2 Ce. Through its 6 O, Ca shares edges with 6 Li and 3 Ce, and corners with 12 Li. Through its 6 O, Ce shares edges with 6 Li and 3 Ca, and corners with 12 Li.", "No moments survive from a start with parallel spins.", "The band gap is direct, at M. The conduction bands are as low at L, to within 0.01 eV."]}, "run_times": {"relaxation_and_ground_state": ["The learned potential PET-MAD, first guess at the structure, which DFT may not use (28 atoms): 11 s on 4 vCPUs (Intel Xeon).", "r²SCAN single point (28 atoms, 48 k-points, spin-polarised): 17 s on 4 vCPUs (Intel Xeon).", "r²SCAN single point (28 atoms, 196 k-points): 8 s on 16 vCPUs (Intel Xeon).", "r²SCAN relaxation (28 atoms, 48 k-points, 6 steps): 8 s on 16 vCPUs (Intel Xeon).", "r²SCAN single point with band energies, 3 runs (28 atoms, 48 k-points): from 9 s (bands at 23 k-points) to 14 s (bands at 38 k-points) on 16 vCPUs (Intel Xeon), summing to 37 s.", "Together these used 16 vCPU-minutes."]}}